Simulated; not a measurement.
{"material": "Cu(001) on LiNbO₃(11−20) (lithium niobate structure)", "family": "metal films on oxides and halides", "design": {"metal": "Cu(001)", "substrate": "LiNbO3(11-20)"}, "interface": "Cu(001) on LiNbO₃(11−20) (lithium niobate structure)", "metal_structure": "fcc", "model": "A clean film on a clean face, at 0 K. It is strained to a common cell with at least six of its atoms to a layer, and never to a smaller one or a multiple of that, even where the two lattices match, so it usually meets the face at many different sites. The work of adhesion is the work to part them, or twice the metal's surface energy if that is less. The contact angle follows from it by the Young–Dupré equation.", "method": "r²SCAN+rVV10 with PAW at 450 eV, in the DFT code. The learned potential PET-MAD searched for the face's reconstruction and the film's placing, and DFT relaxed the lowest that it found, with the ceramic's lower half held and the film's outer layers rigid. There is no dipole correction. Each material's crystal and surface energy, and an insulator's band edges, were calculated once beforehand, and aren't among this design's timed runs.", "check_against_measurements": {"summary": "The work of adhesion was compared with published wetting, mostly read at second hand (Harding 1970, Ogino 1973, Li 1992, Gladkikh 2015, and others). Nearly all is of liquid drops, whose works were divided by 0.78, the median ratio of the liquids' measured tensions to the calculated surface energies. On 46 pairs, changes were 0.73 J/m² off, against 0.84 for predicting none, but changes of substrate alone were no better than predicting none, and Fe, Co and Ni on silica came out about 1 J/m² too low. So the least change is supported only for a change of metal. A single contact angle, fitted to all pairs, does better, at 0.60. Pairs that reacted in the laboratory were left out, though some are allowed here, such as Ti on MgO. The angle was not scored, and the height and the barrier are unchecked. Three pairs that were found later, on Y₂O₃ and BaTiO₃, were missed by 0.4 to 0.6 J/m², and leave those figures nearly as they are. Only 16 of the listed crystals were compared, so the rest are unchecked, as are films of Sb, Bi and compounds.", "properties": {"work of adhesion": {"bar": "missed, with an error in a change of 0.73 J/m² where at most 0.45 was allowed, and 73% of signs right where 80% were needed", "least_change_taken_as_resolved": "0.8 J/m²"}}, "failed": {"a work of adhesion's change between two substrates": "an error in a change of 0.68 J/m², against a bar of 0.45 and 0.60 for predicting no change"}}, "warnings": ["A barrier below about 1 eV may be no barrier at all, since r²SCAN's Fermi level stops near its own conduction edge, which lies up to 0.8 eV below HSE06's.", "There is no Hubbard U, and no spin unless the metal is a magnet, so electrons that pass to the oxide's cations are poorly described."], "work_of_adhesion_J_per_m2": 0.9, "work_to_part_J_per_m2": 0.9, "work_to_part_before_sides_relax_J_per_m2": 1.23, "work_to_part_by_PET_MAD_J_per_m2": 0.67, "given_back_as_sides_relax_J_per_m2": {"film": 0.04, "ceramic": 0.29}, "contact_angle_degrees": 124, "metal_surface_energy_J_per_m2": 2.02, "ceramic_surface_energy_mean_of_both_faces_J_per_m2": 1.41, "first_layer_above_highest_ceramic_atom_angstrom": 1.66, "first_layer_to_nearest_ceramic_atom": {"Cu–O": {"least_angstrom": 1.96, "mean_angstrom": 2.39, "film_atoms": 13, "film_atoms_near_the_least": 8, "near_means_within_angstrom": 0.35}, "Cu–Li": {"least_angstrom": 2.76, "mean_angstrom": 3.23, "film_atoms": 13, "film_atoms_near_the_least": 5, "near_means_within_angstrom": 0.35}, "Cu–Nb": {"least_angstrom": 2.93, "mean_angstrom": 3.34, "film_atoms": 13, "film_atoms_near_the_least": 6, "near_means_within_angstrom": 0.35}}, "in_the_top_angstrom_of_a_cell_of_the_bare_face": "3 O, 2 Li and 2 Nb", "area_angstrom2": 81.8, "film_principal_strains": [0.0219, -0.0292], "angle_as_laid_between_film_shortest_in_plane_bond_and_face_shortest_repeat_degrees": 27.4, "k_mesh": [5, 2, 1], "electron_barrier_with_HSE06_edges_eV": 0.63, "ceramic_HSE06_gap_on_its_mesh_eV": 5.07, "barrier_range_over_the_middle_atoms_eV": 0.62, "barrier_definition": "The bulk's HSE06 conduction edge, lined up on the electrostatic potential at the slab's middle atoms, less the slab's r²SCAN+rVV10 Fermi level. The range is the span of those atoms' line-ups. That span is between single sites of a thin, relaxed slab, and isn't the mean's error. In 173 test designs the innermost atoms alone moved the mean by at most about 0.25 eV.", "bulk_HSE06_and_r2SCAN_edges_seconds_on_16_CPUs": 8, "crystals": ["LiNbO₃ is indexed in R3c, with a = 5.114 Å, c = 13.845 Å, as DFT relaxed it. It started from the Crystallography Open Database's entry 2101175, which PET-MAD relaxed first."], "structure_relaxed_by_PET_MAD": {"cell_angstrom": [[0.515, 5.455, 0.0], [-14.99, 0.0, 0.0], [0.0, 0.0, 27.76]], "elements": ["O", "O", "O", "O", "O", "O", "Li", "Li", "Li", "Li", "Nb", "Nb", "Nb", "Nb", "O", "O", "O", "O", "O", "O", "O", "O", "O", "O", "O", "O", "Li", "Li", "Li", "Li", "Nb", "Nb", "Nb", "Nb", "O", "O", "O", "O", "O", "O", "O", "O", "O", "O", "O", "O", "Li", "Li", "Li", "Li", "Nb", "Nb", "Nb", "Nb", "O", "O", "O", "O", "O", "O", "O", "O", "O", "O", "O", "O", "Li", "Li", "Li", "Li", "Nb", "Nb", "Nb", "Nb", "O", "O", "O", "O", "O", "O", "Cu", "Cu", "Cu", "Cu", "Cu", "Cu", "Cu", "Cu", "Cu", "Cu", "Cu", "Cu", "Cu", "Cu", "Cu", "Cu", "Cu", "Cu", "Cu", "Cu", "Cu", "Cu", "Cu", "Cu", "Cu", "Cu", "Cu", "Cu", "Cu", "Cu", "Cu", "Cu", "Cu", "Cu", "Cu", "Cu", "Cu", "Cu", "Cu", "Cu", "Cu", "Cu", "Cu", "Cu", "Cu", "Cu", "Cu", "Cu", "Cu", "Cu", "Cu", "Cu"], "positions_angstrom": [[-4.633, 1.416, 5.5], [-12.128, 1.416, 5.5], [-1.121, 5.094, 5.59], [-8.616, 5.094, 5.59], [-6.816, 3.083, 5.725], [-14.311, 3.083, 5.725], [-7.357, 0.466, 6.167], [-14.852, 0.466, 6.167], [-3.502, 0.106, 6.216], [-10.997, 0.106, 6.216], [-1.088, 3.549, 6.498], [-8.583, 3.549, 6.498], [-5.017, 2.871, 6.416], [-12.512, 2.871, 6.416], [-3.074, 3.46, 6.51], [-10.569, 3.46, 6.51], [-5.31, 4.953, 7.259], [-12.805, 4.953, 7.259], [-0.881, 1.581, 7.388], [-8.376, 1.581, 7.388], [-0.586, 4.25, 8.132], [-8.082, 4.25, 8.132], [-5.418, 2.232, 8.112], [-12.914, 2.232, 8.112], [-3.365, 0.577, 8.302], [-10.86, 0.577, 8.302], [-3.597, 2.664, 9.195], [-11.092, 2.664, 9.195], [-7.146, 2.773, 9.07], [-14.641, 2.773, 9.07], [-5.379, 0.254, 8.887], [-12.874, 0.254, 8.887], [-1.577, 0.672, 8.903], [-9.072, 0.672, 8.903], [-7.087, 0.601, 9.646], [-14.582, 0.601, 9.646], [-1.732, 2.273, 9.888], [-9.227, 2.273, 9.888], [-4.318, 4.294, 9.973], [-11.813, 4.294, 9.973], [-4.602, 1.565, 10.597], [-12.09, 1.569, 10.588], [-1.459, 5.016, 10.688], [-8.944, 5.019, 10.697], [-6.837, 3.298, 10.966], [-14.336, 3.296, 10.968], [-7.476, 0.099, 11.402], [-14.938, 0.106, 11.421], [-3.247, 5.461, 11.446], [-10.758, 5.47, 11.456], [-1.316, 3.368, 11.576], [-8.815, 3.36, 11.572], [-5.054, 3.059, 11.571], [-12.556, 3.047, 11.582], [-3.115, 3.365, 12.205], [-10.595, 3.352, 12.21], [-5.37, 5.03, 12.406], [-12.804, 5.021, 12.394], [-0.886, 1.529, 12.479], [-8.337, 1.547, 12.485], [-0.682, 4.187, 13.292], [-8.15, 4.211, 13.31], [-5.38, 2.373, 13.35], [-12.908, 2.322, 13.323], [-3.428, 0.492, 13.392], [-10.878, 0.588, 13.375], [-3.441, 3.082, 14.174], [-10.951, 2.866, 14.146], [-7.104, 2.86, 14.263], [-14.604, 2.814, 14.223], [-5.381, 0.407, 13.952], [-12.845, 0.334, 13.992], [-1.59, 0.603, 13.925], [-9.057, 0.602, 13.915], [-7.085, 0.835, 14.784], [-14.608, 0.66, 14.696], [-2.04, 1.987, 15.119], [-9.494, 1.947, 15.179], [-4.426, 4.507, 15.165], [-11.736, 4.386, 15.021], [-11.859, 7.43, 16.935], [-13.986, 8.694, 17.025], [-6.092, 6.963, 16.777], [-8.28, 8.322, 16.81], [-10.497, 9.567, 16.846], [-13.207, 5.347, 16.886], [-0.35, 6.592, 16.849], [-2.534, 7.803, 16.852], [-4.758, 9.042, 16.795], [-7.466, 4.881, 16.875], [-9.633, 6.194, 16.819], [-1.127, 9.93, 16.921], [-3.862, 5.688, 16.838], [-11.365, 5.758, 18.654], [-13.582, 6.986, 18.684], [-5.674, 5.312, 18.64], [-7.855, 6.594, 18.644], [-10.034, 7.869, 18.651], [-12.209, 9.13, 18.688], [0.046, 4.942, 18.681], [-2.162, 6.148, 18.657], [-4.329, 7.398, 18.585], [-6.495, 8.652, 18.604], [-8.699, 9.95, 18.612], [-0.796, 8.238, 18.69], [-2.975, 9.482, 18.651], [-11.812, 7.422, 20.479], [-14.0, 8.681, 20.479], [-6.086, 7.002, 20.479], [-8.274, 8.261, 20.479], [-10.461, 9.52, 20.479], [-13.164, 5.324, 20.479], [-0.361, 6.583, 20.479], [-2.548, 7.842, 20.479], [-4.735, 9.1, 20.479], [-7.438, 4.904, 20.479], [-9.625, 6.163, 20.479], [-1.197, 9.94, 20.479], [-3.899, 5.744, 20.479], [-11.394, 5.744, 22.26], [-13.582, 7.002, 22.26], [-5.668, 5.324, 22.26], [-7.856, 6.583, 22.26], [-10.043, 7.842, 22.26], [-12.23, 9.1, 22.26], [0.057, 4.904, 22.26], [-2.13, 6.163, 22.26], [-4.317, 7.422, 22.26], [-6.504, 8.681, 22.26], [-8.692, 9.939, 22.26], [-0.779, 8.261, 22.26], [-2.966, 9.52, 22.26]]}, "structure_relaxed_by_DFT": {"cell_angstrom": [[0.515, 5.455, 0.0], [-14.99, 0.0, 0.0], [0.0, 0.0, 27.76]], "elements": ["O", "O", "O", "O", "O", "O", "Li", "Li", "Li", "Li", "Nb", "Nb", "Nb", "Nb", "O", "O", "O", "O", "O", "O", "O", "O", "O", "O", "O", "O", "Li", "Li", "Li", "Li", "Nb", "Nb", "Nb", "Nb", "O", "O", "O", "O", "O", "O", "O", "O", "O", "O", "O", "O", "Li", "Li", "Li", "Li", "Nb", "Nb", "Nb", "Nb", "O", "O", "O", "O", "O", "O", "O", "O", "O", "O", "O", "O", "Li", "Li", "Li", "Li", "Nb", "Nb", "Nb", "Nb", "O", "O", "O", "O", "O", "O", "Cu", "Cu", "Cu", "Cu", "Cu", "Cu", "Cu", "Cu", "Cu", "Cu", "Cu", "Cu", "Cu", "Cu", "Cu", "Cu", "Cu", "Cu", "Cu", "Cu", "Cu", "Cu", "Cu", "Cu", "Cu", "Cu", "Cu", "Cu", "Cu", "Cu", "Cu", "Cu", "Cu", "Cu", "Cu", "Cu", "Cu", "Cu", "Cu", "Cu", "Cu", "Cu", "Cu", "Cu", "Cu", "Cu", "Cu", "Cu", "Cu", "Cu", "Cu", "Cu"], "positions_angstrom": [[-4.633, 1.416, 5.5], [-12.128, 1.416, 5.5], [-1.121, 5.094, 5.59], [-8.616, 5.094, 5.59], [-6.816, 3.083, 5.725], [-14.311, 3.083, 5.725], [-7.357, 0.466, 6.167], [-14.852, 0.466, 6.167], [-3.502, 0.106, 6.216], [-10.997, 0.106, 6.216], [-1.088, 3.549, 6.498], [-8.583, 3.549, 6.498], [-5.017, 2.871, 6.416], [-12.512, 2.871, 6.416], [-3.074, 3.46, 6.51], [-10.569, 3.46, 6.51], [-5.31, 4.953, 7.259], [-12.805, 4.953, 7.259], [-0.881, 1.581, 7.388], [-8.376, 1.581, 7.388], [-0.586, 4.25, 8.132], [-8.082, 4.25, 8.132], [-5.418, 2.232, 8.112], [-12.914, 2.232, 8.112], [-3.365, 0.577, 8.302], [-10.86, 0.577, 8.302], [-3.597, 2.664, 9.195], [-11.092, 2.664, 9.195], [-7.146, 2.773, 9.07], [-14.641, 2.773, 9.07], [-5.379, 0.254, 8.887], [-12.874, 0.254, 8.887], [-1.577, 0.672, 8.903], [-9.072, 0.672, 8.903], [-7.087, 0.601, 9.646], [-14.582, 0.601, 9.646], [-1.732, 2.273, 9.888], [-9.227, 2.273, 9.888], [-4.318, 4.294, 9.973], [-11.813, 4.294, 9.973], [-4.603, 1.57, 10.568], [-12.092, 1.566, 10.549], [-1.453, 5.017, 10.646], [-8.943, 5.006, 10.657], [-6.834, 3.289, 10.929], [-14.338, 3.288, 10.921], [-7.495, 0.117, 11.442], [-14.95, 0.141, 11.464], [-3.235, 5.488, 11.468], [-10.762, 5.482, 11.47], [-1.305, 3.373, 11.614], [-8.809, 3.354, 11.617], [-5.071, 3.07, 11.568], [-12.58, 3.046, 11.576], [-3.119, 3.382, 12.188], [-10.603, 3.337, 12.198], [-5.334, 5.04, 12.384], [-12.785, 5.006, 12.371], [-0.895, 1.553, 12.493], [-8.366, 1.547, 12.501], [-0.654, 4.23, 13.223], [-8.115, 4.23, 13.238], [-5.398, 2.386, 13.312], [-12.933, 2.288, 13.258], [-3.425, 0.507, 13.458], [-10.896, 0.548, 13.469], [-3.498, 3.078, 14.142], [-11.028, 2.778, 14.113], [-7.115, 2.91, 14.273], [-14.614, 2.832, 14.192], [-5.384, 0.408, 13.971], [-12.843, 0.272, 14.024], [-1.593, 0.658, 14.009], [-9.056, 0.619, 14.006], [-7.078, 0.87, 14.782], [-14.6, 0.683, 14.685], [-1.998, 2.143, 15.056], [-9.48, 2.059, 15.118], [-4.499, 4.464, 15.134], [-11.897, 4.239, 14.988], [-11.863, 7.435, 16.857], [-14.002, 8.712, 16.962], [-6.09, 6.993, 16.737], [-8.284, 8.4, 16.734], [-10.513, 9.611, 16.774], [-13.234, 5.383, 16.841], [-0.38, 6.607, 16.81], [-2.567, 7.822, 16.779], [-4.796, 9.052, 16.741], [-7.5, 4.936, 16.775], [-9.652, 6.224, 16.758], [-1.133, 9.961, 16.817], [-3.865, 5.715, 16.776], [-11.39, 5.782, 18.584], [-13.606, 7.02, 18.618], [-5.696, 5.327, 18.562], [-7.87, 6.631, 18.558], [-10.048, 7.895, 18.567], [-12.224, 9.144, 18.608], [0.031, 4.953, 18.613], [-2.174, 6.166, 18.585], [-4.343, 7.419, 18.521], [-6.521, 8.692, 18.529], [-8.717, 9.984, 18.548], [-0.821, 8.269, 18.607], [-2.986, 9.51, 18.569], [-11.832, 7.443, 20.388], [-14.019, 8.702, 20.388], [-6.106, 7.024, 20.388], [-8.293, 8.282, 20.388], [-10.48, 9.541, 20.388], [-13.183, 5.345, 20.388], [-0.38, 6.604, 20.388], [-2.567, 7.863, 20.388], [-4.754, 9.122, 20.388], [-7.457, 4.926, 20.388], [-9.644, 6.184, 20.388], [-1.216, 9.961, 20.388], [-3.918, 5.765, 20.388], [-11.413, 5.765, 22.168], [-13.601, 7.024, 22.168], [-5.688, 5.345, 22.168], [-7.875, 6.604, 22.168], [-10.062, 7.863, 22.168], [-12.25, 9.122, 22.168], [0.038, 4.926, 22.168], [-2.149, 6.184, 22.168], [-4.336, 7.443, 22.168], [-6.524, 8.702, 22.168], [-8.711, 9.961, 22.168], [-0.798, 8.282, 22.168], [-2.985, 9.541, 22.168]]}, "run_times": ["search of a film's placings with PET-MAD (132 atoms): 221 s on 16 vCPUs (AMD EPYC).", "r²SCAN+rVV10 relaxation of a slab, 5 runs (52 to 132 atoms): 59 to 791 s each on 16 vCPUs (AMD EPYC, Intel Xeon).", "r²SCAN+rVV10 levels of a slab (132 atoms): 222 s on 16 vCPUs (Intel Xeon)."]}